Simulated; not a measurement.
{"material": "HfMo₂ on BP(110)", "family": "metallic compounds on III–V and II–VI semiconductors", "design": {"semiconductor": "BP", "face": "(110)", "contact": "HfMo2"}, "name": "HfMo₂ on BP(110)", "semiconductor": "BP", "semiconductor_face": "(110)", "contact": "HfMo2", "contact_structure": "relaxed from COD 1522747", "contact_space_group": "Fd-3m", "spin": "none, so any magnetic order is left out", "terminating_element": null, "segregated_element": null, "method": "Periodic cells of alternating semiconductor and contact, each with two interfaces and its own orientation of the contact, which takes the strain. The learned potential PET-MAD chose each cell's endings and arrangement. Our DFT code then relaxed all but the semiconductor's middle in r²SCAN (PAW, 480 eV). A barrier joins r²SCAN's Fermi level to the bulk's HSE06 band edges through the electrostatic potential in that middle, with spin–orbit coupling in the valence edge. It and the interface energy are means of the cell's two interfaces. The interface energy is against the bulk semiconductor and the strained contact, whose strain energy is the learned potential's, at the chemical potentials given, which are in the middle of any range that is left free, and against the pure element for any added atoms. That with no reservoir has each cell at the potentials that favour it least, of those that the two crystals allow. A relaxation has settled once its forces are under 0.12 eV/Å and the next step promises under 0.03 eV, or once they are under 0.35 eV/Å and two steps have gained under 0.03 eV.", "check_against_measurements": {"summary": "This method failed its comparison with measurements on such contacts. Against 47 published barriers of cleanly laid contacts on III–V crystals, nearly all pure metals and two on an antimony-covered face, it was 0.30 eV off (root mean square), and 0.19 eV too low on average. The difference between two contacts on one crystal was 0.22 eV off, which is worse than the 0.17 eV of predicting none, though the difference between two semiconductors under one metal did beat that. These compounds, the ordered alloys and interface energies are unchecked. So these values are this method's, and aren't known to be a real contact's.", "properties": {}}, "notes": ["with one cell, the barrier is that of the arrangement found, and another search could give a different one", "every interface is clean and at 0 K; the search lets the outer 3 to 4 Å of each crystal mix, which for a reactive metal can take up most or all of the contact, as that may be only 11 Å thick", "the search is short and can miss the lowest arrangement, and the barriers have no image lowering or band bending", "the k-mesh is shifted to leave out the zone's centre, so states at a band's very edge aren't sampled; a negative barrier means that the Fermi level lies in the band, and its size is rough", "VASP supplied the band edges' small steps from the k-mesh to the true extrema, and the spin–orbit shift"], "caution": "Some of these results are doubtful; see the notes after them.", "electron_barrier_eV": 1.02, "hole_barrier_eV": 0.92, "hse06_band_gap_eV": 1.95, "interface_energy_J_per_m2": 0.93, "interface_energy_with_no_reservoir_J_per_m2": 1.31, "values_are": "means over the cells", "cells_without_a_result": 0, "barrier_standard_error_eV": 0.27, "barrier_standard_error_is": "from the difference between a cell's two interfaces", "chemical_potentials_against_the_elements_eV": {"B": -0.48, "P": -0.48, "Hf": -0.25, "Mo": -0.13}, "cells": [{"contact_face": "(110)", "contact_strains_percent": [4.0, 4.0], "area_angstrom2": 43.6, "formula": "B35Hf11Mo21P39", "electron_barrier_eV": 1.02, "hole_barrier_eV": 0.92, "interface_energy_J_per_m2": 0.93, "rough_electron_barriers_at_the_semiconductors_upper_and_lower_faces_from_the_field_in_its_middle_eV": [0.76, 1.29], "k_mesh": [6, 4, 1], "largest_force_eV_per_angstrom": 0.138, "relaxation_settled": true, "thickest_mixed_layer_angstrom": 0.0, "contact_atoms": 32, "contact_atoms_over_3.6_angstrom_from_the_semiconductors": 20, "structure_from_the_learned_potential": {"lattice_angstrom": [[3.205, 4.532, 0.0], [-6.409, 4.532, 0.0], [3.286, -0.24, 33.552]], "species": ["Mo", "Mo", "Hf", "Hf", "Mo", "Mo", "Mo", "Mo", "P", "P", "P", "B", "P", "P", "B", "P", "B", "B", "P", "P", "B", "B", "P", "B", "P", "B", "P", "B", "P", "B", "P", "B", "P", "B", "P", "B", "P", "B", "P", "B", "P", "B", "P", "B", "P", "B", "P", "B", "P", "B", "P", "B", "P", "B", "P", "B", "P", "B", "P", "B", "P", "B", "P", "B", "P", "B", "P", "B", "P", "B", "P", "B", "P", "B", "P", "P", "B", "P", "P", "B", "B", "P", "Hf", "Mo", "Mo", "Hf", "Mo", "Hf", "Mo", "Mo", "Hf", "Mo", "Mo", "Hf", "Mo", "Mo", "Hf", "Mo", "Mo", "Hf", "Mo", "Mo", "Hf", "Mo", "Mo", "Hf"], "cartesian_positions_angstrom": [[-3.774, 8.289, -13.649], [-2.178, 3.732, -13.577], [0.203, 2.106, -12.464], [0.212, 5.442, -12.427], [-3.076, 5.952, -12.372], [-4.498, 3.643, -12.269], [-3.548, 8.507, -11.069], [-1.761, 3.725, -10.885], [-4.792, 5.597, -10.59], [-1.487, 6.155, -10.593], [-1.501, 1.36, -10.446], [-4.813, 6.727, -8.866], [-0.024, 3.395, -8.882], [-3.162, 3.464, -8.794], [-1.554, 6.871, -8.774], [-3.21, 7.884, -8.753], [-1.605, 2.292, -8.728], [0.003, 4.522, -7.245], [-1.573, 5.676, -7.227], [-4.82, 5.651, -7.224], [-0.015, -0.009, -7.196], [-3.182, 4.574, -7.204], [1.595, 5.646, -7.195], [-1.588, 6.803, -5.614], [-3.198, 3.414, -5.612], [1.597, 2.26, -5.619], [-3.206, 7.922, -5.602], [-1.605, 2.266, -5.608], [0.001, 3.398, -5.624], [-3.205, 4.532, -4.006], [-1.602, 5.665, -4.006], [0.0, 0.0, -4.006], [-4.807, 5.665, -4.006], [0.0, 4.532, -4.006], [-1.602, 1.133, -4.006], [-1.602, 6.798, -2.403], [-3.205, 3.399, -2.403], [1.602, 2.266, -2.403], [-3.205, 7.931, -2.403], [-1.602, 2.266, -2.403], [0.0, 3.399, -2.403], [-3.205, 4.532, -0.801], [-1.602, 5.665, -0.801], [0.0, 0.0, -0.801], [-4.807, 5.665, -0.801], [0.0, 4.532, -0.801], [-1.602, 1.133, -0.801], [-1.602, 6.798, 0.801], [-3.205, 3.399, 0.801], [1.602, 2.266, 0.801], [-3.205, 7.931, 0.801], [-1.602, 2.266, 0.801], [0.0, 3.399, 0.801], [-3.205, 4.532, 2.403], [-1.602, 5.665, 2.403], [0.0, 0.0, 2.403], [-4.807, 5.665, 2.403], [0.0, 4.532, 2.403], [-1.602, 1.133, 2.403], [-1.602, 6.798, 4.006], [-3.205, 3.399, 4.006], [1.602, 2.266, 4.006], [-3.205, 7.931, 4.006], [-1.602, 2.266, 4.006], [0.0, 3.399, 4.006], [-3.21, 4.552, 5.584], [-1.61, 5.636, 5.568], [-0.002, 0.012, 5.624], [-4.816, 5.684, 5.623], [0.004, 4.54, 5.608], [-1.595, 1.112, 5.631], [-1.594, 6.78, 7.079], [-3.215, 3.357, 7.107], [-1.613, 2.253, 7.204], [-3.155, 7.927, 7.225], [-0.092, 3.449, 7.24], [-4.799, 6.787, 7.259], [-4.643, 5.6, 8.909], [-1.494, 6.096, 8.905], [-0.813, 4.365, 9.029], [-2.62, 8.579, 9.022], [-1.473, 1.714, 9.176], [1.417, 3.57, 9.432], [-3.382, 3.673, 9.522], [0.165, 5.723, 10.917], [-2.922, 6.431, 10.96], [-1.231, 3.395, 11.019], [0.294, 0.756, 11.033], [1.104, 3.522, 12.231], [-3.706, 3.523, 12.25], [-1.354, 1.791, 13.527], [-2.916, 8.052, 13.501], [-4.494, 5.777, 13.505], [-1.316, 5.202, 13.509], [1.09, 3.49, 14.805], [-3.71, 3.491, 14.783], [-2.916, 6.334, 16.068], [-1.31, 3.492, 16.086], [0.286, 5.756, 16.082], [0.295, 0.661, 16.073], [-3.708, 3.485, 17.374], [1.082, 3.495, 17.382], [-1.325, 1.801, 18.646], [-2.933, 8.046, 18.61], [-4.51, 5.77, 18.629], [-1.308, 5.178, 18.647]]}, "structure_relaxed_in_r2scan": {"lattice_angstrom": [[3.205, 4.532, 0.0], [-6.409, 4.532, 0.0], [3.379, -0.225, 33.538]], "species": ["Mo", "Mo", "Hf", "Hf", "Mo", "Mo", "Mo", "Mo", "P", "P", "P", "B", "P", "P", "B", "P", "B", "B", "P", "P", "B", "B", "P", "B", "P", "B", "P", "B", "P", "B", "P", "B", "P", "B", "P", "B", "P", "B", "P", "B", "P", "B", "P", "B", "P", "B", "P", "B", "P", "B", "P", "B", "P", "B", "P", "B", "P", "B", "P", "B", "P", "B", "P", "B", "P", "B", "P", "B", "P", "B", "P", "B", "P", "B", "P", "P", "B", "P", "P", "B", "B", "P", "Hf", "Mo", "Mo", "Hf", "Mo", "Hf", "Mo", "Mo", "Hf", "Mo", "Mo", "Hf", "Mo", "Mo", "Hf", "Mo", "Mo", "Hf", "Mo", "Mo", "Hf", "Mo", "Mo", "Hf"], "cartesian_positions_angstrom": [[-3.882, 8.228, -13.592], [-2.323, 3.691, -13.53], [0.082, 2.011, -12.485], [0.12, 5.355, -12.434], [-3.087, 5.898, -12.321], [-4.668, 3.65, -12.194], [-4.109, 8.169, -11.071], [-1.889, 3.684, -10.912], [-4.803, 5.777, -10.587], [-1.514, 6.038, -10.523], [-1.502, 1.307, -10.439], [-4.828, 6.754, -8.831], [-0.053, 3.385, -8.848], [-3.198, 3.438, -8.772], [-1.576, 6.843, -8.762], [-3.204, 7.901, -8.78], [-1.624, 2.261, -8.735], [-0.015, 4.518, -7.226], [-1.59, 5.671, -7.201], [-4.824, 5.655, -7.208], [-0.018, -0.003, -7.204], [-3.196, 4.564, -7.197], [1.581, 5.634, -7.185], [-1.598, 6.804, -5.606], [-3.203, 3.408, -5.606], [1.59, 2.265, -5.612], [-3.21, 7.924, -5.606], [-1.611, 2.261, -5.607], [-0.009, 3.392, -5.615], [-3.205, 4.532, -4.006], [-1.602, 5.665, -4.006], [0.0, 0.0, -4.006], [-4.807, 5.665, -4.006], [0.0, 4.532, -4.006], [-1.602, 1.133, -4.006], [-1.602, 6.798, -2.403], [-3.205, 3.399, -2.403], [1.602, 2.266, -2.403], [-3.205, 7.931, -2.403], [-1.602, 2.266, -2.403], [0.0, 3.399, -2.403], [-3.205, 4.532, -0.801], [-1.602, 5.665, -0.801], [0.0, 0.0, -0.801], [-4.807, 5.665, -0.801], [0.0, 4.532, -0.801], [-1.602, 1.133, -0.801], [-1.602, 6.798, 0.801], [-3.205, 3.399, 0.801], [1.602, 2.266, 0.801], [-3.205, 7.931, 0.801], [-1.602, 2.266, 0.801], [0.0, 3.399, 0.801], [-3.205, 4.532, 2.403], [-1.602, 5.665, 2.403], [0.0, 0.0, 2.403], [-4.807, 5.665, 2.403], [0.0, 4.532, 2.403], [-1.602, 1.133, 2.403], [-1.602, 6.798, 4.006], [-3.205, 3.399, 4.006], [1.602, 2.266, 4.006], [-3.205, 7.931, 4.006], [-1.602, 2.266, 4.006], [0.0, 3.399, 4.006], [-3.202, 4.535, 5.596], [-1.613, 5.657, 5.59], [0.002, 0.01, 5.594], [-4.807, 5.681, 5.612], [0.003, 4.548, 5.602], [-1.588, 1.111, 5.613], [-1.603, 6.811, 7.143], [-3.197, 3.352, 7.141], [-1.598, 2.237, 7.191], [-3.175, 7.967, 7.194], [-0.086, 3.441, 7.21], [-4.8, 6.815, 7.235], [-4.639, 5.585, 8.825], [-1.554, 6.002, 8.913], [-0.773, 4.323, 8.955], [-2.947, 8.924, 8.856], [-1.42, 1.645, 9.129], [1.391, 3.531, 9.475], [-3.079, 3.931, 9.478], [0.173, 5.804, 10.844], [-2.894, 6.405, 11.065], [-1.098, 3.384, 10.972], [0.334, 0.718, 11.042], [1.126, 3.521, 12.241], [-3.638, 3.501, 12.195], [-1.332, 1.778, 13.539], [-2.911, 8.042, 13.531], [-4.442, 5.728, 13.506], [-1.278, 5.185, 13.503], [1.1, 3.48, 14.81], [-3.682, 3.474, 14.772], [-2.899, 6.32, 16.072], [-1.285, 3.472, 16.084], [0.292, 5.746, 16.113], [0.312, 0.639, 16.078], [-3.684, 3.446, 17.363], [1.108, 3.481, 17.387], [-1.324, 1.79, 18.682], [-2.912, 8.016, 18.589], [-4.505, 5.742, 18.611], [-1.295, 5.148, 18.667]]}}], "notes_on_the_results": {"notes": ["in cell 1 the two interfaces together are rich in the semiconductor's anions, as the search could choose among a face's endings and add atoms; a real contact with fewer to draw on could have another barrier", "the search could add or remove atoms at the chemical potentials given, as if from a reservoir, and the interface energy includes what that gained; had the two crystals been their only source, with pure elements left over, the same cells would give 1.31 J/m², or less if those elements reacted in turn"]}, "run_times": ["structure search with the learned potential PET-MAD (106 atoms): 598 s on 16 vCPUs (AMD EPYC).", "r²SCAN relaxation in our DFT code (106 atoms): 92 s on 16 vCPUs (AMD EPYC).", "r²SCAN single point in our DFT code (106 atoms): 369 s on 16 vCPUs (AMD EPYC)."]}